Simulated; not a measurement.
{"formula": "Pt2AlSn", "space_group": "P2_1/m", "property": "electric field gradients and quadrupole couplings", "method": {"name": "r²SCAN", "program": "dft", "known_error": "These runs use's own PAW data, which differ from the ground state's."}, "notes": ["The gradients are for atoms at rest. Vzz is the tensor's principal value of largest size. A coupling is the size of eQVzz/h, for the isotope's tabulated quadrupole moment Q (Stone, IAEA, INDC(NDS)-0833, 2021).", "Spin–orbit coupling is left out, which can move the gradients at and beside Pt and Sn. In our tests it moved some heavy elements' by next to nothing, and Bi's in Bi₂Se₃ by over half.", "We haven't compared a gradient at Pt with measurement, so the known error doesn't cover it."], "caution": "Some of these results are doubtful; see the notes after them.", "structure": {"cell": {"a": 4.013, "b": 5.481, "c": 6.61, "beta": 97.31}, "sites": [["Pt", "4f", 0.1953, 0.0018, 0.2152], ["Al", "2e", 0.6643, 0.25, 0.0872], ["Sn", "2e", 0.2657, 0.25, 0.5823]], "relaxed_in": "r²SCAN", "starting_structure": "a calculated one from the Alexandria database"}, "values": {"sites": {"Pt": {"Vzz_1e21_V_per_m2": -24.1, "asymmetry": 0.21, "Vzz_axis": "along b (towards a neighbouring Pt)"}, "Al": {"Vzz_1e21_V_per_m2": -2.65, "asymmetry": 0.67, "isotope": "27Al", "quadrupole_coupling_size_MHz": 9.38, "highest_NQR_line_MHz": 2.62}, "Sn": {"Vzz_1e21_V_per_m2": 7.74, "asymmetry": 0.77}}}, "ground_state": {"method": "r²SCAN", "program": "dft", "energy_above_hull_meV_per_atom": 76, "magnetic_order": "none"}, "notes_on_the_results": {"notes": ["By Löwdin's projections in the DFT code, Pt's d orbitals hold 9.05 electrons, and dxy + dx²−y² − (dxz + dyz)/2 − dz² is +0.09, with z along the axis of Vzz. These counts move charge from anions to cations, so they compare only between sites with like neighbours, and to about 0.03 electron. A positive imbalance makes Vzz more positive, but uneven p orbitals, which aren't counted, often outweigh it.", "The gradient at Pt is what is left of large parts that cancel.", "At Al and Sn, a coarser mesh of k-points may change the gradient by up to a quarter, or by 0.04 × 10²¹ V/m² where it is small."]}, "run_times": {"this_property": ["r²SCAN single point with electric field gradients (8 atoms, 2,720 k-points): 39 s on 16 vCPUs (Intel Xeon).", "r²SCAN single point with electric field gradients on a coarser k-mesh as a check (8 atoms, 1,344 k-points): 2.5 min on 4 vCPUs (Intel Xeon).", "r²SCAN single point (8 atoms, 624 k-points): 14 s on 16 vCPUs (AMD EPYC).", "Together these used 24 vCPU-minutes."]}}